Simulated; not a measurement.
{"fragment": "SiCH3", "formula": "SiCH3", "face": "Ni(111)", "about": "Part of a network of reactions for the thermal atomic layer deposition of Ni on itself. The slab was cut from the crystal at rev-vdW-DF2's lattice (a = 3.497 Å), and is 6.1 Å thick, with its lowest 50% of atoms held. It's a magnet in rev-vdW-DF2, with up to 0.7 μB on an atom, and the learned potentials that proposed its structures take no spin. In rev-vdW-DF2's tests of this slab with Cl, CO and an adatom, a finer k-mesh than the energies' moved an energy of adsorption by up to 0.01 eV (0.8%), a wider cell (where the site was the same) by 0.007 eV (0.4%), and more held layers by 0.01 eV (0.6%), where the percentages are of those energies' mean size. r²SCAN+rVV10 makes the clean slab a stronger magnet than rev-vdW-DF2 does (0.81 μB an atom against 0.65), and can stand apart on it: counted from CH₄ and H₂, it puts a C atom 0.48 eV higher, against at most 0.13 on the pure metals without spin.", "method": "Plane-wave PAW DFT. rev-vdW-DF2 made the structures and vibrations, from starts that learned potentials proposed, and r²SCAN+rVV10, optB88-vdW and RPBE are single points on those structures. optB88-vdW is close kin to rev-vdW-DF2, so their agreement shows little, and RPBE has no dispersion, so it binds large fragments too weakly. A star marks what is adsorbed. Each fragment is alone in its cell on a clean face, where a film that grows is crowded and rough. Energies are electronic, with no zero-point energy unless they say so. The slab is Ni64, with its lowest 32 atoms held, in a cell of 0.85 nm² by 22.5 Å, with a dipole correction. Its k-mesh is 2×2 shifted for structures and 3×3 shifted for energies, which are extrapolated from a Gaussian smearing of 0.2 eV. Each energy had a search for lower electronic states. rev-vdW-DF2's also tested for a magnet, and the other methods have spin only where it found one. Free molecules and solids were relaxed in rev-vdW-DF2 too, in cells and meshes of their own, and each method has one cutoff for them and the slab. Atoms count as bonded within 1.22 times the sum of their covalent radii plus 0.1 Å, and hollows of different stacking aren't told apart. Wavenumbers are with the slab held still, so by the reduced mass the stretch of a bond to one of its atoms is too low, by up to about half where that atom is much the lighter.", "search": "The learned potential PET-MAD relaxed 40 starts, which were made by docking it at random sites. It then tried 16 changes to the lowest. Another learned potential relaxed 96 more starts. DFT relaxed 3 of the proposed structures.", "known_errors": ["Against 9 binding energies of H, O and small molecules on Ru, Rh and Ir, derived from measurements, the mean absolute error was 0.33 eV (29% of the mean size) in rev-vdW-DF2, 0.49 (43%) in r²SCAN+rVV10, 0.33 (29%) in optB88-vdW and 0.29 (25%) in RPBE. In rev-vdW-DF2, all of them were too strong. RPBE's error is mostly that of NH₃ and two alkanes, which it binds too weakly or not at all. In rev-vdW-DF2, 7 differences between them of over 0.2 eV (0.61 on average) were 25% off, and 100% had the right sign. So rev-vdW-DF2 missed our pass mark (0.2 eV and 25%, with differences under 50% off and 85% right in sign). Trends between faces are barely tested. No measured case had a halogen, a precursor or a large ligand, or was on Mo or a compound.", "A random 75 early fragments were searched again, about three times as hard and from another seed. In rev-vdW-DF2 that found a state over 0.1 eV lower (3% of a mean formation energy) in 6 of them, by at most 0.8 eV. The larger ones among them had had about 50 to 65 starts on PET-MAD, where later ones have 112."], "first_starts_that_became_something_else_on_PET-MAD": {"CH3* + Si*": 1, "SiCH2* + H*": 1}, "formation_energy_eV": {"reaction": "CH4(g) + SiH4(g) → SiCH3* + 2.5 H2(g)", "rev-vdW-DF2": -1.19, "r²SCAN+rVV10": -1.07, "optB88-vdW": -1.1, "RPBE": -0.57, "range": "0.62 eV, 63% of their mean size (0.12 eV without RPBE)", "signs": "agree"}, "in_rev-vdW-DF2": {"bonded": "Si to 3 Ni", "bonds_to_the_slab_Å": {"Si5–Ni(s)": [2.19, 2.19, 2.19]}, "own_bonds_Å": {"C1–H2": 1.1, "C1–H3": 1.1, "C1–H4": 1.1, "C1–Si5": 1.87}, "bader_charge_e": 0.67, "bader_charges_e": {"C1": -0.74, "H2": 0.04, "H3": 0.04, "H4": 0.04, "Si5": 1.28}, "work_function_eV": {"clean": 5.33, "with_it": 4.58}, "d_band_centre_of_the_bonded_atoms_when_clean_eV": -1.46, "moment_of_the_cell_μB": {"clean": 41.45, "with_it": 39.96}, "largest_move_of_a_slab_atom_Å": 0.07, "wavenumbers_cm-1": "51 85 95 197 199 297 713 714 719 1208 1386 1386 2943 3029 3030", "structure_Å": "C1 0.00 0.00 3.50; H2 0.10 -1.03 3.87; H3 -0.94 0.43 3.87; H4 0.84 0.60 3.87; Si5 0.00 0.00 1.63; Ni(s) 1.29 -0.75 0.02; Ni(s) 0.01 1.48 0.02; Ni(s) -1.28 -0.75 0.02"}, "run_times": ["a search for a fragment's poses with the learned potential PET-MAD (69 atoms): 186 s on 16 vCPUs (Intel Xeon).", "relaxations with a learned potential, and not DFT (69 atoms): 9 s on one shared H100.", "rev-vdW-DF2 relaxation of a slab, 4 runs (64 to 69 atoms): 78 to 382 s each on 16 vCPUs (AMD EPYC, Intel Xeon).", "rev-vdW-DF2 single point on a slab, with a search for lower electronic states, 3 runs (64 to 69 atoms): 145 to 262 s each on 16 vCPUs (AMD EPYC, Intel Xeon).", "r²SCAN+rVV10 single point on a slab, with a search for lower electronic states, 2 runs (64 to 69 atoms): 496 to 550 s each on 16 vCPUs (AMD EPYC, Intel Xeon).", "optB88-vdW single point on a slab, with a search for lower electronic states, 2 runs (64 to 69 atoms): 158 to 511 s each on 16 vCPUs (AMD EPYC, Intel Xeon).", "RPBE single point on a slab, with a search for lower electronic states, 2 runs (64 to 69 atoms): 131 to 316 s each on 16 vCPUs (AMD EPYC, Intel Xeon).", "rev-vdW-DF2 force constants of an adsorbate by finite differences in the DFT code (69 atoms): 528 s on 16 vCPUs (AMD EPYC)."]}